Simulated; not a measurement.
{"formula": "VRhGe", "space_group": "Pnma", "property": "plasma frequency and Fermi velocity", "method": {"name": "r²SCAN", "program": "The DFT code and BoltzTraP2 26.3.1", "known_error": "In our tests on 28 metals, its plasma frequencies missed the measured ones by 13% in the median and were mostly too high, most of all in the magnets Fe and FeSn, at 1.7 and 2.6 times the measured."}, "notes": ["BoltzTraP2 interpolated the bands from 510 irreducible k-points. The sums over the Fermi surface are at 300 K, without spin–orbit coupling. The plasma frequency is Drude's, unscreened. All electrons are taken to have one mean free path λ, which isn't calculated. Correlations that make electrons heavier are left out.", "These are the figures of the magnetic order that is given, and can change much with that order.", "The remaining notes are on the crystal's structure and ground state.", "r²SCAN can give a metal moments that are too large, or that the real one lacks, and can choose the wrong order.", "r²SCAN's large moments on V made several metals' volumes over 5% too large in our tests."], "caution": "The crystal's structure or ground state is in some doubt; see the notes after the results.", "structure": {"cell": {"a": 6.022, "b": 3.979, "c": 7.308}, "sites": [["V", "4c", 0.0302, 0.25, 0.1962], ["Rh", "4c", 0.1552, 0.25, 0.5583], ["Ge", "4c", 0.2501, 0.25, 0.8824]], "relaxed_in": "r²SCAN", "starting_structure": "a calculated one from the Open Quantum Materials Database"}, "values": {"plasma_frequency_eV": 2.07, "rms_fermi_velocity_1e5_m_per_s": 1.73, "resistivity_times_mean_free_path_1e-16_ohm_m2": 21.2, "lowest_plasma_frequency_eV": 1.41, "highest_plasma_frequency_eV": 2.5, "resistivity_times_mean_free_path_along_best_axis_1e-16_ohm_m2": 15.3, "resistivity_times_mean_free_path_along_worst_axis_1e-16_ohm_m2": 42.6}, "ground_state": {"method": "r²SCAN", "program": "dft", "energy_above_hull_meV_per_atom": 0, "magnetic_order": "antiferromagnetic"}, "notes_on_the_results": {"notes": ["The plasma frequency is 2.50 eV along b, 2.16 along a and 1.41 along c, with a root mean square of 2.07. On their own k-mesh, these sums have 0.80 states per eV and atom at the Fermi level.", "The resistivity times λ is 15.3 × 10⁻¹⁶ Ω m² along b, 19.0 along a and 42.6 along c, with a harmonic mean of 21.2.", "The remaining notes are on the crystal's structure and ground state.", "Learned potentials relaxed some other structures of this formula and put them higher, and DFT didn't calculate them, so one may still be lower."]}, "run_times": {"this_property": ["r²SCAN single point with band energies, 5 runs (12 atoms, 480 k-points, spin-polarised): from 34 s (bands at 84 k-points) to 71 s (bands at 320 k-points) on 16 vCPUs (AMD EPYC), summing to 4.7 min.", "BoltzTraP2, band interpolation and Boltzmann transport, 3 runs (12 atoms, 12 bands): from 3 s (84 irreducible k-points) to 4 s (510 irreducible k-points) on 4 vCPUs (AMD EPYC), summing to 11 s.", "Together these used 76 vCPU-minutes."]}}